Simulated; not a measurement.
{"material": "amorphous SiO₂/largely crystalline HfO₂ with an oxide layer of 75% Zr and 25% Nd", "family": "dipole layers between amorphous silica and largely crystalline hafnia", "design": {"dopant": "Zr", "codopant": "Nd", "share": 25}, "added_cations_1e14_per_cm2": {"Nd": 1.81, "Zr": 5.44}, "method": "Learned potentials made this structure. NEP89 quenched the two films, and PET-MAD relaxed them, and then, with every mass set to 25 u, melted the middle of the stack at 5000 K, held it at 3200 K for 4.5 ps, cooled it to 1400 K in 9 ps and then to 100 K, and relaxed it. r²SCAN in our DFT code at 500 eV (PAW, Γ point, dipole correction) then relaxed it for up to 12 steps, towards 0.12 eV/Å. Atoms tagged 0 stayed where the potentials put them, and those tagged 2 moved as one body. The undoped stacks' and crystalline oxides' values were calculated beforehand in our DFT code, with the same PAW files. A threshold shift is the vacuum step of a blank, which is the same stack with a layer of HfO₂, less this stack's. The learned potential is poor for open 4f shells, so it melted La in place of Nd, and only the DFT relaxation tells the two apart. There Nd is trivalent, with its 4f electrons held in the core, so their levels are left out of the gap.", "check_against_measurements": "This method missed its check: for six elements, differences between mean shifts were 0.32 V off, where 0.25 was allowed and predicting no change gives 0.44. That supports a large change's direction, and not its size. The other quantities are unchecked. No measured shift was compared for Nd. No measured shift was compared for Zr.", "limits": "There is no silicon channel, gate metal or fixed charge, and the layer was put at the interface by hand. The potentials have no explicit long-range electrostatics. PET-MAD's energies favour large dipoles more than r²SCAN's do, so it probably exaggerates differences between layers. The slab's free faces can set its gap. The melt's height is fixed by an assumed volume for each oxide, which the added thickness mostly repeats.", "note": "This is one small glass. Its step scatters from glass to glass by 0.6 to 1.2 V, depending on the layer, so only the mean of many is a prediction. A state's shares are as our DFT code divides it among the atoms, and another division would give other shares.", "caution": "Some of these results are doubtful; see the notes after them.", "zero_of_the_shifts": "The blank only adds HfO₂ to HfO₂, which should shift nothing, yet its vacuum step lies 0.26 ± 0.05 V from that of the stack with no layer, for an unknown cause. So the zero of these shifts is unsure by about that much, and those from the blank were mostly more negative than the measured ones. This layer's mean shift is negative from the blank and positive from the stack with no layer, so the calculation doesn't show which way it moves a threshold.", "threshold_shift_of_all_cells_V": {"mean": -0.208, "standard_error": 0.073, "cells": 128, "mean_from_the_stack_with_no_layer": 0.056}, "r2SCAN": {"vacuum_step_hafnia_less_silica_eV": -1.654, "slab_gap_eV": 4.406, "highest_filled_state_shares": {"O": 0.95, "Si": 0.03, "Hf": 0.0, "Nd": 0.0, "Zr": 0.01}, "lowest_empty_state_shares": {"O": 0.42, "Si": 0.0, "Hf": 0.43, "Nd": 0.11, "Zr": 0.05}, "threshold_shift_V": 0.656, "largest_force_left_eV_per_angstrom": 0.065, "dopants": {"Nd": {"effective_coordination_number": 5.02, "oxygen_bond_angstrom": 2.385, "share_of_its_oxygens_on_Si": 0.4, "share_of_its_oxygens_on_Hf": 0.4}, "Zr": {"effective_coordination_number": 4.82, "oxygen_bond_angstrom": 2.055, "share_of_its_oxygens_on_Si": 0.42, "share_of_its_oxygens_on_Hf": 0.38}}, "Si_O_Si_bridges": 43, "oxygens_on_one_Si": 10, "O_O_bonds": 0}, "structure_from_the_learned_potentials": {"cell_angstrom": [10.5, 10.5, 30.0], "elements": "O O Si Si Si Si O Si O O O Si O O O O O O O O Si Si Si Si O O O O O O O Si O O O O O O Si O Si O O O Si Si Si Si O O Si Si Si O O O Si O O O O O O Si Si Si O O O O O O Hf O O O Hf O Hf O O Hf Hf O Hf O O O O Hf O Hf Hf O O O O O O O O O O O O O O O O Hf O O Hf Hf O Hf O O O O Hf Hf Hf O Hf Hf Hf Hf O O O O O O Hf O O O O Hf Hf O O Hf Nd Zr O O O O O Zr O Zr Zr O Zr O O O O O O O Nd O Zr", "tags": "01000011111001110101001001000010001001101101101111101111101100010011000011211122222122212221112211222121211111121222211212121221121122211211212111111111111111111111111", "positions_angstrom": [[1.488, 1.186, 7.262], [3.569, 1.525, 10.046], [5.208, 3.607, 6.606], [2.001, 6.512, 8.827], [0.108, 1.765, 7.956], [2.524, 10.424, 7.036], [9.856, 2.796, 11.568], [7.137, 9.585, 12.91], [2.348, 3.778, 10.731], [9.682, 9.442, 16.995], [6.742, 0.604, 13.176], [10.142, 4.735, 8.256], [2.964, 9.984, 8.555], [9.597, 8.002, 10.363], [3.845, 2.588, 12.452], [8.142, 9.089, 14.092], [0.076, 7.246, 5.462], [8.877, 7.105, 12.751], [6.92, 10.474, 6.474], [5.739, 8.683, 12.973], [5.449, 0.636, 6.808], [6.545, 5.991, 6.748], [3.041, 5.232, 10.99], [3.738, 6.014, 6.471], [5.057, 3.62, 8.222], [6.49, 3.997, 10.515], [7.717, 6.801, 5.992], [5.443, 2.107, 6.129], [2.614, 6.814, 5.638], [1.752, 9.341, 6.104], [2.339, 6.615, 10.385], [5.653, 4.68, 9.286], [9.348, 0.839, 7.447], [1.266, 7.563, 7.831], [4.718, 9.812, 10.697], [9.539, 5.99, 7.436], [3.376, 6.123, 8.056], [2.51, 7.588, 14.613], [9.49, 4.321, 11.125], [9.103, 8.836, 6.577], [4.398, 9.431, 12.25], [0.477, 1.88, 9.47], [10.342, 3.314, 7.476], [9.664, 0.145, 10.702], [6.694, 4.448, 12.08], [9.23, 7.217, 6.392], [2.818, 2.3, 11.256], [8.798, 7.607, 14.281], [4.476, 5.292, 10.227], [9.174, 4.385, 9.529], [0.079, 1.476, 10.959], [4.172, 0.146, 9.433], [1.19, 8.255, 13.952], [8.282, 4.674, 12.117], [10.491, 5.592, 11.392], [0.798, 7.92, 12.427], [10.091, 7.144, 11.682], [7.96, 9.428, 8.672], [1.517, 1.373, 11.706], [7.589, 9.352, 11.368], [6.523, 4.466, 6.18], [3.907, 4.44, 6.043], [3.986, 0.092, 6.289], [8.7, 9.384, 10.206], [1.427, 7.761, 6.214], [8.323, 10.082, 7.245], [6.416, 3.376, 13.274], [5.997, 5.75, 12.776], [5.176, 6.732, 6.281], [1.083, 5.178, 8.867], [6.45, 5.825, 8.398], [5.37, 0.556, 8.428], [7.506, 1.801, 20.414], [2.245, 5.525, 20.84], [7.477, 4.25, 22.715], [7.669, 8.536, 19.173], [5.795, 9.692, 19.115], [9.206, 5.835, 20.816], [7.478, 8.031, 24.094], [0.482, 6.784, 22.513], [3.977, 4.255, 22.725], [5.728, 5.366, 22.999], [3.976, 8.034, 24.1], [5.334, 10.284, 17.162], [5.728, 0.122, 23.007], [0.478, 4.254, 22.725], [9.227, 1.485, 24.487], [4.047, 0.089, 13.29], [2.226, 1.49, 24.494], [3.977, 2.786, 24.118], [5.728, 1.487, 24.485], [0.594, 6.753, 20.259], [7.35, 6.966, 20.394], [2.286, 8.096, 20.646], [2.228, 9.182, 24.531], [2.227, 3.934, 24.538], [5.712, 2.894, 20.893], [0.415, 3.738, 18.737], [9.224, 3.93, 24.536], [0.48, 9.508, 22.715], [3.97, 1.536, 22.531], [5.646, 8.118, 20.546], [2.226, 6.739, 24.478], [2.129, 0.4, 20.904], [7.476, 1.532, 22.529], [2.268, 2.9, 20.359], [4.19, 5.526, 18.85], [5.713, 5.655, 20.946], [7.461, 0.517, 18.861], [5.732, 4.293, 19.444], [7.278, 3.17, 18.854], [3.965, 6.784, 22.514], [9.202, 9.868, 18.865], [0.479, 8.032, 24.099], [5.73, 9.178, 24.526], [2.228, 0.128, 23.012], [7.478, 9.505, 22.708], [3.987, 8.433, 18.728], [5.704, 0.366, 20.798], [3.976, 9.509, 22.715], [2.115, 9.544, 19.276], [0.477, 2.785, 24.119], [3.962, 1.743, 20.493], [9.229, 6.735, 24.466], [0.453, 1.872, 20.372], [9.227, 5.366, 22.998], [2.227, 5.372, 23.003], [3.942, 6.985, 20.314], [9.219, 2.982, 20.442], [5.73, 3.932, 24.537], [0.122, 8.633, 19.664], [1.687, 8.745, 17.293], [5.726, 6.738, 24.465], [0.479, 1.537, 22.532], [7.477, 2.783, 24.115], [4.33, 2.951, 18.75], [9.265, 0.445, 20.799], [9.226, 9.175, 24.524], [2.412, 3.188, 17.159], [8.918, 4.472, 18.871], [9.229, 0.122, 23.008], [3.751, 0.44, 18.988], [7.476, 6.778, 22.511], [2.488, 4.32, 18.854], [3.898, 8.585, 16.333], [0.719, 0.028, 16.125], [5.087, 2.446, 15.581], [3.429, 8.185, 12.267], [0.558, 0.624, 18.731], [3.171, 5.405, 12.579], [0.136, 1.835, 15.707], [0.389, 3.568, 16.592], [10.364, 7.675, 14.861], [0.41, 7.043, 17.013], [4.295, 6.763, 13.391], [8.042, 6.617, 15.266], [4.083, 1.582, 17.087], [1.709, 6.279, 18.518], [0.839, 5.408, 16.028], [2.754, 0.403, 16.312], [4.981, 6.535, 15.302], [9.738, 6.399, 18.468], [7.164, 5.692, 18.86], [8.941, 4.081, 16.924], [6.635, 4.951, 15.258], [1.075, 9.816, 14.32], [5.172, 1.769, 13.663]]}, "structure_after_r2SCAN": {"cell_angstrom": [10.5, 10.5, 30.0], "elements": "O O Si Si Si Si O Si O O O Si O O O O O O O O Si Si Si Si O O O O O O O Si O O O O O O Si O Si O O O Si Si Si Si O O Si Si Si O O O Si O O O O O O Si Si Si O O O O O O Hf O O O Hf O Hf O O Hf Hf O Hf O O O O Hf O Hf Hf O O O O O O O O O O O O O O O O Hf O O Hf Hf O Hf O O O O Hf Hf Hf O Hf Hf Hf Hf O O O O O O Hf O O O O Hf Hf O O Hf Nd Zr O O O O O Zr O Zr Zr O Zr O O O O O O O Nd O Zr", "tags": "01000011111001110101001001000010001001101101101111101111101100010011000011211122222122212221112211222121211111121222211212121221121122211211212111111111111111111111111", "positions_angstrom": [[1.488, 1.186, 7.262], [3.572, 1.523, 10.045], [5.208, 3.607, 6.606], [2.001, 6.512, 8.827], [0.108, 1.765, 7.956], [2.524, 10.424, 7.036], [9.825, 2.733, 11.561], [7.08, 9.628, 12.842], [2.335, 3.784, 10.711], [9.223, 9.198, 16.819], [6.71, 0.649, 13.106], [10.142, 4.735, 8.256], [2.964, 9.984, 8.555], [9.504, 7.924, 10.3], [3.842, 2.633, 12.418], [8.091, 9.126, 14.016], [0.076, 7.246, 5.462], [8.824, 7.071, 12.714], [6.92, 10.474, 6.474], [5.701, 8.706, 12.933], [5.449, 0.636, 6.808], [6.545, 5.991, 6.748], [3.046, 5.227, 10.977], [3.738, 6.014, 6.471], [5.057, 3.62, 8.222], [6.456, 4.004, 10.557], [7.717, 6.801, 5.992], [5.443, 2.107, 6.129], [2.614, 6.814, 5.638], [1.752, 9.341, 6.104], [2.332, 6.605, 10.385], [5.653, 4.68, 9.286], [9.348, 0.839, 7.447], [1.266, 7.563, 7.831], [4.724, 9.784, 10.666], [9.539, 5.99, 7.436], [3.376, 6.123, 8.056], [2.415, 7.541, 14.462], [9.454, 4.255, 11.115], [9.103, 8.836, 6.577], [4.36, 9.438, 12.209], [0.456, 1.854, 9.474], [10.342, 3.314, 7.476], [9.698, 0.068, 10.71], [6.672, 4.453, 12.128], [9.23, 7.217, 6.392], [2.81, 2.309, 11.235], [8.77, 7.668, 14.202], [4.475, 5.309, 10.213], [9.156, 4.358, 9.518], [0.08, 1.425, 10.958], [4.172, 0.146, 9.433], [1.184, 8.292, 13.739], [8.27, 4.597, 12.145], [10.449, 5.531, 11.38], [0.747, 7.866, 12.265], [10.015, 7.075, 11.608], [7.96, 9.428, 8.672], [1.522, 1.378, 11.698], [7.561, 9.353, 11.326], [6.523, 4.466, 6.18], [3.907, 4.44, 6.043], [3.986, 0.092, 6.289], [8.689, 9.356, 10.186], [1.427, 7.761, 6.214], [8.323, 10.082, 7.245], [6.358, 3.445, 13.385], [6.04, 5.806, 12.794], [5.176, 6.732, 6.281], [1.083, 5.178, 8.867], [6.45, 5.825, 8.398], [5.37, 0.556, 8.428], [6.985, 1.65, 20.227], [1.694, 5.366, 20.649], [6.932, 4.096, 22.526], [7.164, 8.375, 19.024], [5.31, 9.515, 18.994], [8.652, 5.638, 20.634], [6.932, 7.877, 23.905], [-0.063, 6.63, 22.323], [3.432, 4.101, 22.535], [5.183, 5.212, 22.809], [3.43, 7.88, 23.91], [4.87, 10.105, 17.036], [5.182, -0.032, 22.817], [-0.068, 4.1, 22.535], [8.682, 1.331, 24.298], [3.997, 0.118, 13.213], [1.681, 1.336, 24.305], [3.432, 2.632, 23.929], [5.182, 1.333, 24.295], [0.046, 6.587, 20.066], [6.832, 6.769, 20.182], [1.739, 7.922, 20.449], [1.682, 9.028, 24.342], [1.682, 3.78, 24.348], [5.166, 2.737, 20.677], [-0.146, 3.56, 18.431], [8.678, 3.776, 24.347], [-0.065, 9.354, 22.525], [3.424, 1.382, 22.342], [5.144, 7.934, 20.39], [1.681, 6.585, 24.288], [1.596, 0.238, 20.723], [6.931, 1.378, 22.34], [1.7, 2.736, 20.13], [3.621, 5.369, 18.686], [5.197, 5.469, 20.74], [6.953, 0.355, 18.691], [5.184, 4.125, 19.218], [6.76, 3.008, 18.668], [3.42, 6.63, 22.324], [8.699, 9.704, 18.652], [-0.066, 7.878, 23.91], [5.184, 9.024, 24.337], [1.682, -0.026, 22.823], [6.932, 9.351, 22.519], [3.485, 8.266, 18.618], [5.172, 0.214, 20.628], [3.43, 9.355, 22.525], [1.581, 9.376, 19.084], [-0.068, 2.631, 23.93], [3.409, 1.595, 20.302], [8.683, 6.581, 24.277], [-0.082, 1.669, 20.2], [8.682, 5.212, 22.809], [1.682, 5.218, 22.814], [3.408, 6.816, 20.155], [8.713, 2.816, 20.229], [5.185, 3.778, 24.348], [-0.415, 8.46, 19.466], [1.216, 8.55, 17.124], [5.18, 6.584, 24.276], [-0.066, 1.383, 22.342], [6.932, 2.629, 23.926], [3.766, 2.787, 18.548], [8.729, 0.276, 20.623], [8.681, 9.021, 24.335], [1.882, 3.111, 16.897], [8.401, 4.294, 18.652], [8.684, -0.032, 22.818], [3.228, 0.273, 18.822], [6.93, 6.624, 22.321], [1.921, 4.165, 18.629], [3.5, 8.39, 16.318], [0.29, -0.248, 15.84], [4.748, 2.25, 15.549], [3.382, 8.2, 12.235], [0.028, 0.434, 18.572], [3.204, 5.4, 12.566], [-0.387, 1.563, 15.597], [-0.1, 3.388, 16.318], [10.338, 7.852, 14.731], [-0.183, 6.904, 16.817], [4.287, 6.792, 13.367], [8.176, 6.716, 15.34], [3.614, 1.382, 16.93], [1.114, 6.092, 18.315], [0.231, 5.282, 15.787], [2.258, 0.211, 16.223], [4.886, 6.59, 15.306], [9.16, 6.226, 18.31], [6.608, 5.528, 18.607], [8.381, 3.972, 16.657], [6.658, 5.052, 15.262], [1.04, 9.862, 14.017], [5.112, 1.772, 13.644]]}, "notes_on_the_results": {"known_limit": "Where our DFT code holds a lanthanide's 4f shell in the core, it uses pslibrary's PAW files with an added f projector. That projector was set by agreement with VASP, so a repeat in VASP isn't wholly independent. "}, "run_times": ["melt and quench of 2 cells with the learned potential PET-MAD, 64 runs (167 atoms): 2,151 to 5,577 s each on 4 vCPUs (AMD EPYC, Intel Xeon).", "r²SCAN relaxation in our DFT code, 128 runs (167 atoms): 138 to 775 s each on 16 vCPUs (AMD EPYC, Intel Xeon).", "HSE06 single point in our DFT code, 4 runs (167 atoms): 468 to 963 s each on 16 vCPUs (AMD EPYC, Intel Xeon)."]}